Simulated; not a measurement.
{"material": "amorphous ZnSnO₃", "defect": "N in place of O", "method": "These results are calculated by density functional theory, in the hybrid HSE06 unless a key names another functional. The film is modelled by 6 periodic cells, with no surface, which were chosen from 8 for a low energy and a wide gap. First the learned potential PET-MAD-S 1.6 quenched them from the melt at about 60 K/ps, with springs to keep hot anions from pairing. r²SCAN then aged each by keeping whichever of over 100 local disturbances lowered it, and r²SCAN+rVV10 relaxed it to zero stress. Plain r²SCAN then relaxed its atoms once more. Each site is a random O atom of a cell. The film only relaxes about the defect, and isn't melted or annealed with it, so an impurity that was there during growth may be bonded otherwise. Our plane-wave PAW DFT code relaxed each charge at fixed volume and spin, first in r²SCAN (500 eV) from distorted starts and from the neighbouring charges' structures, and then in HSE06 (450 eV) from the best of those, at the k-point (¼, ¼, ¼), with Γ too for the band edges. Spin–orbit coupling and zero-point motion are left out. Charged cells have Kumagai and Oba's correction, and vertical levels that of Gake et al., both in our own code, with the film's dielectric constants from perturbation theory in r²SCAN, at Γ in one to three of its cells.", "known_error": "In our tests, mostly on vacancies, H and main-group guests in oxides and nitrides, a site's thermodynamic level in HSE06 moved by 0.05 eV in VASP at the same structures (root mean square), by 0.2 in a cell four times as large, and by 0.2 with 60% more starts, which moved a mean of six sites by 0.1. Most hardly moved, and a few by 1 eV or more. Those starts moved HSE06's vertical levels by 0.4 eV, and formation energies in both HSE06 and r²SCAN by 0.2, apart from two sites in Si₃N₄. Where we compared them, HSE06's gaps of such cells lay from about 1.5 eV under measured ones (SiO₂ and AlN) to about 1 over (Nb₂O₅), so whether a level near an edge is in a real film's gap isn't settled.", "check_against_measurements": "In HSE06, eleven vertical levels in amorphous oxides were 0.9 eV from measured absorption, photoemission and detrapping energies (root mean square), which misses our bar of 0.6, though an absorption also has the attraction that these leave out. The error in a change was 1.2 eV, against 2.1 for predicting none. HSE06's thermodynamic levels in two silicate glasses failed against redox potentials in melts: under 80% of pairs were in order, and changes were worse than predicting none. A melt compensates each charge and these cells don't, and the errors follow the defect's charge, by about 1 eV for each unit.", "definitions": "A level is the Fermi level at which two relaxed charges are equal in energy, whatever barrier lies between them. A vertical level keeps the atoms of its first charge, and has no attraction between electron and hole. Each method's edges are its own highest filled and lowest empty levels of the same cell with nothing added. They can be tail states, and they and the film's own traps can lie on the miscoordinated atoms that a fast quench leaves. U is the level at which a charge gains an electron less that at which it loses one. It is given only at sites where every carrier is on or beside the defect, so its mean needn't be the difference of the mean levels. A carrier counts as spread if under about half of it lies in a sphere of 15 atoms' volume. So small a cell can't hold a shallow, hydrogen-like state. A state with no unpaired electron is spin-restricted. Each method has its own state of each charge, which is the lowest that it found, except that one with a spread carrier has to be 0.7 eV lower to count, and one with a carrier trapped elsewhere 0.5 eV. Charges that weren't tried can be lower, as the film itself can trap further carriers. A bond is any contact within 0.45 Å of the covalent radii's sum that no third atom bridges at over 80°. Formation energies have the Fermi level at the method's own valence edge, and exchange atoms with N₂ molecules and O₂ molecules. They leave out what the glass itself gained, where undoing the defect shows a gain. An atom's spin or share is that in its Voronoi cell.", "charges_tried": ["+1", "0", "−1"], "site": "5 of 6", "place_angstrom": [3.14, 5.42, 10.56], "bonds_of_the_O_that_was_there_in_r2scan": "Sn at 1.98, Sn at 2.04, Zn at 2.06 Å", "the_host_cells_atoms_by_number_of_bonds_in_r2scan": {"O": {"3": 44, "4": 19}, "Sn": {"5": 6, "6": 15}, "Zn": {"3": 1, "4": 15, "5": 5}}, "structure_before_relaxing_made_from_the_r2scan_host": {"lattice_angstrom": [[10.829, -0.054, -0.116], [-0.051, 10.991, 0.168], [-0.115, 0.17, 10.831]], "positions_angstrom": {"O1": [5.59, 1.34, 6.99], "O2": [10.02, 7.13, 3.83], "O3": [5.53, 1.42, 10.45], "O4": [0.97, 8.15, 5.74], "O5": [3.1, 6.61, 8.19], "O6": [7.96, 2.64, 5.92], "O7": [8.58, 5.85, 9.74], "O8": [3.0, 1.12, 8.79], "O9": [9.78, 3.94, 2.46], "O10": [4.75, 8.95, 3.37], "O11": [2.29, 5.01, 5.63], "O12": [2.45, 0.02, 1.31], "O13": [0.18, 4.65, 10.52], "O14": [4.3, 9.68, 7.27], "O15": [6.32, 9.38, 0.71], "O16": [3.99, 10.98, 5.03], "O17": [1.65, 11.0, 6.86], "O18": [8.86, 8.48, 10.56], "O19": [10.04, 9.82, 4.89], "O20": [0.06, 1.63, 1.02], "O21": [8.53, 11.06, 10.57], "O22": [6.7, 10.26, 5.08], "O23": [7.37, 0.75, 2.51], "O24": [5.36, 3.75, 1.13], "O25": [0.18, 2.15, 6.53], "O26": [10.34, 6.23, 1.42], "O27": [4.1, 4.98, 3.24], "O28": [10.47, 1.85, 9.08], "O29": [9.43, 8.11, 7.89], "O30": [7.02, 9.9, 8.58], "O31": [8.67, 6.55, 5.96], "O32": [-0.08, 9.27, 1.86], "O33": [9.08, 0.14, 7.23], "O34": [9.76, 4.13, 7.56], "O35": [1.73, 3.93, 8.41], "O36": [1.72, 7.09, 3.13], "O37": [7.68, 6.02, 1.39], "O38": [1.74, 1.89, 4.02], "O39": [0.34, 10.25, 9.75], "O40": [8.08, 3.14, 0.38], "O41": [8.03, 9.15, 2.89], "O42": [6.97, 3.7, 3.3], "O43": [9.81, 1.39, 3.95], "O44": [5.64, 7.29, 9.68], "O45": [4.26, 2.4, 3.42], "O46": [1.15, 7.55, 10.08], "O47": [1.65, 4.16, 2.46], "O48": [5.39, 4.43, 5.74], "O49": [2.81, 2.67, 11.07], "O50": [6.69, 6.54, 3.9], "O51": [7.55, 2.42, 8.59], "O52": [7.12, 5.17, 7.52], "O53": [5.1, 3.88, 8.73], "O54": [4.78, 6.73, 1.62], "O55": [3.26, 2.58, 6.41], "O56": [4.83, 0.5, 1.97], "O57": [1.57, 10.34, 3.98], "O58": [0.53, 6.11, 7.54], "O59": [10.59, 4.4, 4.78], "O60": [3.67, 9.74, 10.33], "O61": [3.77, 7.46, 5.21], "O62": [6.07, 7.85, 6.53], "Sn63": [9.12, 9.78, 8.98], "Sn64": [6.37, 3.23, 7.13], "Sn65": [3.69, 0.75, 10.75], "Sn66": [3.3, 4.15, 1.37], "Sn67": [0.3, 5.53, 3.24], "Sn68": [3.69, 3.75, 4.83], "Sn69": [9.11, 6.01, 7.84], "Sn70": [0.68, 4.13, 6.64], "Sn71": [3.1, 0.59, 3.19], "Sn72": [9.31, 4.73, 0.6], "Sn73": [6.05, 5.35, 2.4], "Sn74": [2.3, 6.93, 6.41], "Sn75": [0.51, 0.6, 5.14], "Sn76": [6.04, 2.21, 2.37], "Sn77": [6.69, 6.14, 5.83], "Sn78": [0.55, 8.67, 3.74], "Sn79": [3.68, 0.59, 6.79], "Sn80": [4.95, 9.14, 5.39], "Sn81": [1.51, 5.75, 9.39], "Sn82": [6.21, 10.0, 2.59], "Sn83": [9.23, 2.17, 7.5], "Zn84": [6.58, 10.94, 10.15], "Zn85": [8.8, 9.61, 1.2], "Zn86": [7.02, 11.01, 6.89], "Zn87": [3.4, 3.05, 8.45], "Zn88": [4.63, 5.74, 9.18], "Zn89": [8.48, 10.83, 4.2], "Zn90": [3.67, 7.14, 3.21], "Zn91": [6.38, 3.17, 10.1], "Zn92": [0.3, 2.49, 2.72], "Zn93": [9.81, 8.19, 5.99], "Zn94": [5.59, 8.6, 8.3], "Zn95": [10.76, 7.73, 0.39], "Zn96": [8.34, 7.21, 2.96], "Zn97": [9.13, 1.87, 10.69], "Zn98": [0.98, 0.76, 8.34], "Zn99": [8.88, 3.23, 4.21], "Zn100": [0.57, 10.82, 0.89], "Zn101": [7.39, 7.23, 10.49], "Zn102": [1.99, 9.17, 9.72], "Zn103": [4.83, 8.13, 0.33], "Zn104": [0.9, 2.86, 10.41], "N105": [3.14, 5.42, 10.56]}}, "gap_in_hse06_ev": 2.44, "gap_in_r2scan_ev": 1.25, "levels": [{"charges": "+1/0", "above_valence_edge_in_hse06_ev": 2.1, "below_conduction_edge_in_hse06_ev": 0.34, "above_valence_edge_in_r2scan_ev": 1.0}, {"charges": "0/−1", "above_valence_edge_in_hse06_ev": 1.96, "below_conduction_edge_in_hse06_ev": 0.48, "above_valence_edge_in_r2scan_ev": 1.19}, {"charges": "+1/−1", "above_valence_edge_in_hse06_ev": 2.03, "below_conduction_edge_in_hse06_ev": 0.41, "above_valence_edge_in_r2scan_ev": 1.1}], "vertical_levels": [{"from_charge": "0", "to_charge": "−1", "above_valence_edge_in_hse06_ev": 3.22, "below_conduction_edge_in_hse06_ev": -0.78, "notes_on_hse06": ["Here it lies within the conduction band."]}, {"from_charge": "−1", "to_charge": "0", "above_valence_edge_in_hse06_ev": 0.83, "below_conduction_edge_in_hse06_ev": 1.61}], "u_by_charge_in_hse06_ev": {"0": -0.15}, "states_in_hse06": [{"charge": "+1", "unpaired_electrons": 0, "carriers": "on or beside the defect", "lowest_of_the_charges_tried_at_fermi_levels": "below 2.03 eV", "formation_energy_in_hse06_ev": 2.41, "formation_energy_in_r2scan_ev": 3.37, "correction_included_in_hse06_ev": 0.14, "bonds_of_the_added_N": "O at 1.45, Zn at 2.09, Sn at 2.10, Sn at 2.22 Å", "new_bonds_between_anions": ["O54–N105 at 1.45 Å"], "unpaired_electrons_tried_in_either_method": [0, 2], "starts": {"HSE06": 1, "r²SCAN": 15}, "largest_force_ev_per_angstrom": 0.013, "relaxed_positions_of_atoms_that_moved_over_0.15_angstrom": {"O3": [5.6, 1.42, 10.65], "O8": [3.03, 1.22, 8.69], "O10": [4.8, 8.69, 3.32], "O12": [2.63, 0.13, 1.31], "O15": [6.11, 9.32, 0.74], "O22": [6.65, 10.23, 4.91], "O23": [7.67, 0.43, 2.16], "O26": [10.11, 6.28, 1.53], "O27": [4.31, 5.21, 3.1], "O37": [7.51, 5.83, 1.35], "O40": [8.03, 2.97, 0.44], "O41": [8.0, 8.95, 2.83], "O42": [7.06, 3.22, 3.25], "O45": [3.93, 2.69, 3.12], "O46": [0.99, 7.6, 10.03], "O47": [1.73, 4.24, 2.67], "O48": [5.4, 4.4, 5.59], "O49": [2.84, 2.76, 10.95], "O50": [6.92, 6.24, 3.88], "O54": [3.55, 6.79, 0.84], "O56": [5.06, 0.55, 2.31], "O60": [3.56, 9.91, 10.15], "Sn65": [3.66, 0.86, 10.61], "Sn66": [3.37, 4.01, 1.51], "Sn73": [6.27, 4.9, 2.59], "Sn76": [6.48, 1.96, 1.79], "Zn87": [3.38, 3.14, 8.25], "Zn91": [6.41, 3.23, 9.96], "Zn96": [8.45, 7.09, 2.86], "Zn100": [0.7, 10.82, 0.98], "Zn103": [4.66, 8.21, 0.12], "N105": [3.28, 5.73, 10.92]}}, {"charge": "0", "unpaired_electrons": 1, "carriers": "on or beside the defect", "formation_energy_in_hse06_ev": 4.52, "formation_energy_in_r2scan_ev": 4.37, "bonds_of_the_added_N": "Zn at 2.02, Sn at 2.09, Sn at 2.10 Å", "atoms_with_most_spin": [{"atom": "N105", "spin": 0.91}], "unpaired_electrons_tried_in_either_method": [1], "starts": {"HSE06": 1, "r²SCAN": 11}, "largest_force_ev_per_angstrom": 0.023, "relaxed_positions_of_atoms_that_moved_over_0.15_angstrom": {"O3": [5.61, 1.49, 10.61], "O23": [7.56, 0.65, 2.31], "O40": [7.98, 3.02, 0.44], "O42": [6.92, 3.57, 3.2], "O45": [3.9, 2.61, 3.15], "O56": [4.95, 0.62, 2.12], "Sn66": [3.31, 3.97, 1.55], "Sn76": [6.4, 2.18, 1.86], "Zn88": [4.56, 5.76, 9.31], "Zn91": [6.39, 3.26, 9.95]}}, {"charge": "−1", "unpaired_electrons": 0, "lowest_of_the_charges_tried_at_fermi_levels": "above 2.03 eV", "formation_energy_in_hse06_ev": 6.47, "formation_energy_in_r2scan_ev": 5.56, "correction_included_in_hse06_ev": 0.11, "bonds_of_the_added_N": "Zn at 1.96, Sn at 1.96, Sn at 2.02 Å", "unpaired_electrons_tried_in_either_method": [0], "starts": {"HSE06": 1, "r²SCAN": 8}, "largest_force_ev_per_angstrom": 0.028, "relaxed_positions_of_atoms_that_moved_over_0.15_angstrom": {"O46": [0.95, 7.58, 9.9], "O54": [4.92, 6.83, 1.73], "N105": [3.15, 5.63, 10.64]}}]}